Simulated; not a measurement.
{"formula": "Ta3B2As", "space_group": "P6_3/mmc", "property": "Bader charges", "method": {"name": "r²SCAN, with Bader's analysis of the density", "program": "our DFT code", "known_error": "In our tests on over 100 crystals, our DFT code's and VASP's mean charges of an element differed by 0.01 e in the median, and by about 0.3 e at most, in perchlorates, where our DFT code's match a calculation with all the electrons."}, "notes": ["Sites are numbered by element in the order of the structure's list, and are given only where an element's atoms differ by 0.05 e or more.", "A Bader charge is not an oxidation state: in a salt it's usually smaller, and in an alloy it also counts how the atoms share the space.", "Our own script averages the atoms' charges, and gives any maximum of the density on a bond between two like atoms of a non-metal or metalloid to those atoms.", "Electrons between the atoms, as in an electride, count as an atom's unless the density has a maximum there.", "The values leave out spin–orbit coupling."], "structure": {"cell": {"a": 3.344, "c": 17.102}, "sites": [["Ta", "2a", 0, 0, 0], ["Ta", "4f", "1/3", "2/3", 0.144], ["B", "4f", "1/3", "2/3", 0.5762], ["As", "2b", 0, 0, 0.25]], "relaxed_in": "r²SCAN", "starting_structure": "a calculated one from the Open Quantum Materials Database"}, "values": {"mean_charges_e": {"Ta": 1.51, "B": -1.69, "As": -1.16}, "charges_of_unlike_sites_e": {"Ta1": 1.57, "Ta2": 1.48}, "mean_basin_volumes_Å3": {"Ta": 12.8, "B": 12.4, "As": 19.8}}, "ground_state": {"method": "r²SCAN", "program": "our DFT code", "energy_above_hull_meV_per_atom": 66, "magnetic_order": "none"}, "run_times": {"this_property": ["Our DFT code, r²SCAN single point with Bader charges (12 atoms, 675 k-points): 37 s on 4 vCPUs (AMD EPYC)."]}}